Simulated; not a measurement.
{"series": "Ions by the loss of Cl from SiHMeₙCl, in the gas", "what_changes": "the number of Me ligands, n", "about": "These values are gathered from the members' own records, and the series may have further members that aren't given here. A pair of members is compared in the methods that have both. The methods disagree on it if two put it in opposite orders, each by more than any stated margin, and it's otherwise too close to tell if one is within that margin. Signs are counted likewise. A percentage is null where the mean size is within the margin. Agreement between methods doesn't show that they're right.", "quantities": [{"quantity": "the threshold at 0 K of dissociative attachment, with the electron on what is lost, in eV", "methods_and_checks": ["A threshold is the least energy that an electron has to bring for the parts at rest, with no barrier or resonance calculated, and a negative one means that the step gives out energy. Single points in PySCF, in a triple-zeta basis with diffuse functions (quadruple zeta for CCSD(T)), on ωB97X-D3(BJ) structures, with a shared spin–orbit shift and, unless the value is vertical, zero-point energy. A member may never have been made. Each ion has the lowest form that any start reached. Other isomers weren't searched for, and may lie lower. Thresholds of attachment aren't checked against measurements."], "members": [{"member": "e⁻ + SiHCl → SiH + Cl⁻", "ωB97M-V": 0.92, "PBE0-D3(BJ)": 0.87, "r²SCAN-D4": 0.84, "B2GP-PLYP-D3(BJ)": 0.84, "CCSD(T)": 0.86}, {"member": "e⁻ + SiHMeCl → SiHMe + Cl⁻", "ωB97M-V": 0.08, "PBE0-D3(BJ)": 0.42, "r²SCAN-D4": 0.52, "B2GP-PLYP-D3(BJ)": 0.27, "CCSD(T)": 0.17}, {"member": "e⁻ + SiHMe2Cl → SiHMe2 + Cl⁻", "ωB97M-V": 1.44, "PBE0-D3(BJ)": 1.32, "r²SCAN-D4": 1.26, "B2GP-PLYP-D3(BJ)": 1.37, "CCSD(T)": 1.4}], "agreement": {"margin": 0.05, "all methods": {"on_each_member's_sign": {"agree": 3, "disagree": 0}, "on_each_pair's_order": {"agree": 3, "disagree": 0}}, "PBE0-D3(BJ) against ωB97M-V": {"on_each_member's_sign": {"agree": 3, "disagree": 0}, "on_each_pair's_order": {"agree": 3, "disagree": 0}, "mean_difference": 0.0567, "mean_absolute_difference_as_percent_of_the_mean_size": 20.9, "mean_absolute_difference_in_changes_between_members_as_percent_of_their_mean_size": 33.8}, "r²SCAN-D4 against ωB97M-V": {"on_each_member's_sign": {"agree": 3, "disagree": 0}, "on_each_pair's_order": {"agree": 3, "disagree": 0}, "mean_difference": 0.06, "mean_absolute_difference_as_percent_of_the_mean_size": 28.7, "mean_absolute_difference_in_changes_between_members_as_percent_of_their_mean_size": 45.6}, "B2GP-PLYP-D3(BJ) against ωB97M-V": {"on_each_member's_sign": {"agree": 3, "disagree": 0}, "on_each_pair's_order": {"agree": 3, "disagree": 0}, "mean_difference": 0.0133, "mean_absolute_difference_as_percent_of_the_mean_size": 13.9, "mean_absolute_difference_in_changes_between_members_as_percent_of_their_mean_size": 19.9}, "CCSD(T) against ωB97M-V": {"on_each_member's_sign": {"agree": 3, "disagree": 0}, "on_each_pair's_order": {"agree": 3, "disagree": 0}, "mean_difference": -0.00333, "mean_absolute_difference_as_percent_of_the_mean_size": 7.8, "mean_absolute_difference_in_changes_between_members_as_percent_of_their_mean_size": 11.0}}}, {"quantity": "the threshold at 0 K of dissociative ionisation, in eV", "methods_and_checks": ["A threshold is the least energy that an electron has to bring for the parts at rest, with no barrier or resonance calculated, and a negative one means that the step gives out energy. Single points in PySCF, in a triple-zeta basis with diffuse functions (quadruple zeta for CCSD(T)), on ωB97X-D3(BJ) structures, with a shared spin–orbit shift and, unless the value is vertical, zero-point energy. A member may never have been made. Each ion has the lowest form that any start reached. Other isomers weren't searched for, and may lie lower. The check that follows covers only the members that are marked as within it. On 16 measured thresholds of dissociative ionisation (of halomethanes, three hydrides and three carbonyls), ωB97M-V is off by a mean of 0.25 eV (2.1%), which passes the limit of 3% that was set beforehand, as do its trends."], "members": [{"member": "e⁻ + SiHCl → SiH⁺ + Cl + 2 e⁻", "ωB97M-V": 12.24, "PBE0-D3(BJ)": 12.46, "r²SCAN-D4": 12.61, "B2GP-PLYP-D3(BJ)": 12.22, "CCSD(T)": 12.3}, {"member": "e⁻ + SiHMeCl → SiHMe⁺ + Cl + 2 e⁻", "ωB97M-V": 11.97, "PBE0-D3(BJ)": 12.1, "r²SCAN-D4": 12.17, "B2GP-PLYP-D3(BJ)": 11.97, "CCSD(T)": 12.07}, {"member": "e⁻ + SiHMe2Cl → SiHMe2⁺ + Cl + 2 e⁻", "ωB97M-V": 11.59, "PBE0-D3(BJ)": 11.61, "r²SCAN-D4": 11.67, "B2GP-PLYP-D3(BJ)": 11.54, "CCSD(T)": 11.67}], "agreement": {"margin": 0.05, "all methods": {"on_each_member's_sign": {"agree": 3, "disagree": 0}, "on_each_pair's_order": {"agree": 3, "disagree": 0}}, "PBE0-D3(BJ) against ωB97M-V": {"on_each_member's_sign": {"agree": 3, "disagree": 0}, "on_each_pair's_order": {"agree": 3, "disagree": 0}, "mean_difference": 0.123, "mean_absolute_difference_as_percent_of_the_mean_size": 1.0, "mean_absolute_difference_in_changes_between_members_as_percent_of_their_mean_size": 30.8}, "r²SCAN-D4 against ωB97M-V": {"on_each_member's_sign": {"agree": 3, "disagree": 0}, "on_each_pair's_order": {"agree": 3, "disagree": 0}, "mean_difference": 0.217, "mean_absolute_difference_as_percent_of_the_mean_size": 1.8, "mean_absolute_difference_in_changes_between_members_as_percent_of_their_mean_size": 44.6}, "B2GP-PLYP-D3(BJ) against ωB97M-V": {"on_each_member's_sign": {"agree": 3, "disagree": 0}, "on_each_pair's_order": {"agree": 3, "disagree": 0}, "mean_difference": -0.0233, "mean_absolute_difference_as_percent_of_the_mean_size": 0.2, "mean_absolute_difference_in_changes_between_members_as_percent_of_their_mean_size": 7.7}, "CCSD(T) against ωB97M-V": {"on_each_member's_sign": {"agree": 3, "disagree": 0}, "on_each_pair's_order": {"agree": 3, "disagree": 0}, "mean_difference": 0.08, "mean_absolute_difference_as_percent_of_the_mean_size": 0.7, "mean_absolute_difference_in_changes_between_members_as_percent_of_their_mean_size": 6.2}}}, {"quantity": "the threshold at 0 K of dissociative attachment, with the electron on what remains, in eV", "methods_and_checks": ["A threshold is the least energy that an electron has to bring for the parts at rest, with no barrier or resonance calculated, and a negative one means that the step gives out energy. Single points in PySCF, in a triple-zeta basis with diffuse functions (quadruple zeta for CCSD(T)), on ωB97X-D3(BJ) structures, with a shared spin–orbit shift and, unless the value is vertical, zero-point energy. A member may never have been made. Each ion has the lowest form that any start reached. Other isomers weren't searched for, and may lie lower. Thresholds of attachment aren't checked against measurements."], "members": [{"member": "e⁻ + SiHCl → SiH⁻ + Cl", "ωB97M-V": 3.38, "PBE0-D3(BJ)": 3.04, "r²SCAN-D4": 2.94, "B2GP-PLYP-D3(BJ)": 3.21, "CCSD(T)": 3.13}, {"member": "e⁻ + SiHMeCl → SiHMe⁻ + Cl", "ωB97M-V": 3.06, "PBE0-D3(BJ)": 3.1, "r²SCAN-D4": 3.13, "B2GP-PLYP-D3(BJ)": 3.11, "CCSD(T)": 2.98}, {"member": "e⁻ + SiHMe2Cl → SiHMe2⁻ + Cl", "ωB97M-V": 4.03, "PBE0-D3(BJ)": 4.03, "r²SCAN-D4": 4.06, "B2GP-PLYP-D3(BJ)": 4.05, "CCSD(T)": 3.95}], "agreement": {"margin": 0.05, "all methods": {"on_each_member's_sign": {"agree": 3, "disagree": 0}, "on_each_pair's_order": {"agree": 2, "disagree": 1}}, "PBE0-D3(BJ) against ωB97M-V": {"on_each_member's_sign": {"agree": 3, "disagree": 0}, "on_each_pair's_order": {"agree": 2, "disagree": 1}, "mean_difference": -0.1, "mean_absolute_difference_as_percent_of_the_mean_size": 3.6, "mean_absolute_difference_in_changes_between_members_as_percent_of_their_mean_size": 39.2}, "r²SCAN-D4 against ωB97M-V": {"on_each_member's_sign": {"agree": 3, "disagree": 0}, "on_each_pair's_order": {"agree": 2, "disagree": 1}, "mean_difference": -0.113, "mean_absolute_difference_as_percent_of_the_mean_size": 5.2, "mean_absolute_difference_in_changes_between_members_as_percent_of_their_mean_size": 52.6}, "B2GP-PLYP-D3(BJ) against ωB97M-V": {"on_each_member's_sign": {"agree": 3, "disagree": 0}, "on_each_pair's_order": {"agree": 3, "disagree": 0}, "mean_difference": -0.0333, "mean_absolute_difference_as_percent_of_the_mean_size": 2.3, "mean_absolute_difference_in_changes_between_members_as_percent_of_their_mean_size": 22.7}, "CCSD(T) against ωB97M-V": {"on_each_member's_sign": {"agree": 3, "disagree": 0}, "on_each_pair's_order": {"agree": 3, "disagree": 0}, "mean_difference": -0.137, "mean_absolute_difference_as_percent_of_the_mean_size": 3.9, "mean_absolute_difference_in_changes_between_members_as_percent_of_their_mean_size": 17.5}}}]}